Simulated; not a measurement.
{"series": "Capture at the levels of Tc_C in diamond", "what_changes": "the charge", "about": "These values are gathered from the members' own records, and the series may have further members that aren't given here. A pair of members is compared in the methods that have both. The methods disagree on it if two put it in opposite orders, each by more than any stated margin, and it's otherwise too close to tell if one is within that margin. Signs are counted likewise. A percentage is null where the mean size is within the margin. Agreement between methods doesn't show that they're right.", "quantities": [{"quantity": "the level above the valence band, in eV", "methods_and_checks": ["DFT, in supercells of 120 to 224 sites, with the screened hybrid HSE06, r²SCAN with 1/ε∞ of exact exchange (DD-r²SCAN), the middle-range hybrid HISS and plain r²SCAN. Each has its own band edges and its own curves, along the line between the two charges' minima. A small v is a vacancy. HSE06's levels passed their lab check, missing 55 measured ones, mostly in Si, Ge and GaN, by 0.13 eV on average (10% of the gap), while HISS's and r²SCAN's failed it. HSE06's differences within a host missed by 0.14 eV, nearly their own mean size, its only three in oxides were about 0.4 eV too shallow, and no gate oxide or silicon nitride was checked."], "members": [{"member": "(+1/0)", "HSE06": 1.21, "DD-r²SCAN": 1.42, "HISS": 1.55, "r²SCAN": 0.84}, {"member": "(0/-1)", "HSE06": 2.97, "DD-r²SCAN": 3.13, "HISS": 3.45, "r²SCAN": 2.44}], "agreement": {"margin": 0.03, "all methods": {"on_each_member's_sign": {"agree": 2, "disagree": 0}, "on_each_pair's_order": {"agree": 1, "disagree": 0}}, "DD-r²SCAN against HSE06": {"on_each_member's_sign": {"agree": 2, "disagree": 0}, "on_each_pair's_order": {"agree": 1, "disagree": 0}, "mean_difference": 0.185, "mean_absolute_difference_as_percent_of_the_mean_size": 8.9, "mean_absolute_difference_in_changes_between_members_as_percent_of_their_mean_size": 2.8}, "HISS against HSE06": {"on_each_member's_sign": {"agree": 2, "disagree": 0}, "on_each_pair's_order": {"agree": 1, "disagree": 0}, "mean_difference": 0.41, "mean_absolute_difference_as_percent_of_the_mean_size": 19.6, "mean_absolute_difference_in_changes_between_members_as_percent_of_their_mean_size": 8.0}, "r²SCAN against HSE06": {"on_each_member's_sign": {"agree": 2, "disagree": 0}, "on_each_pair's_order": {"agree": 1, "disagree": 0}, "mean_difference": -0.45, "mean_absolute_difference_as_percent_of_the_mean_size": 21.5, "mean_absolute_difference_in_changes_between_members_as_percent_of_their_mean_size": 9.1}}}, {"quantity": "the mean of the two charges' relaxation energies, in eV", "methods_and_checks": ["DFT, in supercells of 120 to 224 sites, with the screened hybrid HSE06, r²SCAN with 1/ε∞ of exact exchange (DD-r²SCAN), the middle-range hybrid HISS and plain r²SCAN. Each has its own band edges and its own curves, along the line between the two charges' minima. A small v is a vacancy. These missed their lab check: 20 in HSE06, mostly in GaN, were too large by 0.17 eV on average (53% of their mean), as an offset and not a factor, though changes within a host were good to 28%."], "members": [{"member": "(+1/0)", "HSE06": 0.04, "DD-r²SCAN": 0.04, "HISS": 0.04, "r²SCAN": 0.04}, {"member": "(0/-1)", "HSE06": 0.03, "DD-r²SCAN": 0.03, "HISS": 0.03, "r²SCAN": 0.03}], "agreement": {"margin": 0.03, "all methods": {"on_each_member's_sign": {"agree": 1, "disagree": 0, "too_close_to_tell": 1}, "on_each_pair's_order": {"agree": 0, "disagree": 0, "too_close_to_tell": 1}}, "DD-r²SCAN against HSE06": {"on_each_member's_sign": {"agree": 1, "disagree": 0, "too_close_to_tell": 1}, "on_each_pair's_order": {"agree": 0, "disagree": 0, "too_close_to_tell": 1}, "mean_difference": 0.0, "mean_absolute_difference_as_percent_of_the_mean_size": 0.0, "mean_absolute_difference_in_changes_between_members_as_percent_of_their_mean_size": null}, "HISS against HSE06": {"on_each_member's_sign": {"agree": 1, "disagree": 0, "too_close_to_tell": 1}, "on_each_pair's_order": {"agree": 0, "disagree": 0, "too_close_to_tell": 1}, "mean_difference": 0.0, "mean_absolute_difference_as_percent_of_the_mean_size": 0.0, "mean_absolute_difference_in_changes_between_members_as_percent_of_their_mean_size": null}, "r²SCAN against HSE06": {"on_each_member's_sign": {"agree": 1, "disagree": 0, "too_close_to_tell": 1}, "on_each_pair's_order": {"agree": 0, "disagree": 0, "too_close_to_tell": 1}, "mean_difference": 0.0, "mean_absolute_difference_as_percent_of_the_mean_size": 0.0, "mean_absolute_difference_in_changes_between_members_as_percent_of_their_mean_size": null}}}]}